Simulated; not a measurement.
{"formula": "Ag3CuRh2O6", "space_group": "C2/m", "property": "electric field gradients and quadrupole couplings", "method": {"name": "r²SCAN+U (U = 3 eV on Cu)", "program": "dft", "known_error": "In our tests on 74 crystals, none a known magnet or with a U, 83 quadrupole couplings lay typically 10% from the measured ones, but small ones can be far off, and in four salts with nearly degenerate d orbitals Fe's Mössbauer splittings were mostly 1.6 to 3 times too large."}, "notes": ["The gradients are for atoms at rest. Vzz is the tensor's principal value of largest size. A coupling is the size of eQVzz/h, for the isotope's tabulated quadrupole moment Q (Stone, IAEA, INDC(NDS)-0833, 2021). A site's number counts its element's sites in the structure's order.", "The gradients are those of the magnetic state, whose order, uneven filling of the orbitals or slight distortion can give a site a gradient or an asymmetry that the structure's symmetry forbids. Where it makes a site's atoms differ, the largest is given. An NQR line leaves out the hyperfine field of that order, which would split it.", "The remaining notes are on the crystal's structure and ground state.", "r²SCAN+U can choose the wrong magnetic order, or give one to a crystal that really has none."], "caution": "The crystal's structure or ground state is in some doubt; see the notes after the results.", "structure": {"cell": {"a": 5.247, "b": 9.161, "c": 6.47, "beta": 106.3}, "sites": [["Ag", "2a", 0, 0, 0], ["Ag", "4g", 0, 0.3308, 0], ["Cu", "2d", 0, 0.5, 0.5], ["Rh", "4h", 0, 0.1665, 0.5], ["O", "4i", 0.1145, 0, 0.3382], ["O", "8j", 0.1117, 0.3315, 0.3357]], "relaxed_in": "r²SCAN+U (U = 3 eV on Cu)", "starting_structure": "a calculated one, made by putting other elements into a structure from the Materials Project or the Crystallography Open Database and relaxing it with the learned potential PET-OMat"}, "values": {"sites": {"Ag1": {"Vzz_1e21_V_per_m2": -16.3, "asymmetry": 0.0}, "Ag2": {"Vzz_1e21_V_per_m2": -16.5, "asymmetry": 0.01}, "Cu": {"Vzz_1e21_V_per_m2": 9.2, "asymmetry": 0.1, "Vzz_axis": "towards a neighbouring O", "isotope": "63Cu", "quadrupole_coupling_size_MHz": 48.9, "highest_NQR_line_MHz": 24.5}, "Rh": {"Vzz_1e21_V_per_m2": -0.49, "asymmetry": 0.76}, "O1": {"Vzz_1e21_V_per_m2": -2.6, "asymmetry": 0.7, "isotope": "17O", "quadrupole_coupling_size_MHz": 1.61, "highest_NQR_line_MHz": 0.447}, "O2": {"Vzz_1e21_V_per_m2": -3.04, "asymmetry": 0.67, "isotope": "17O", "quadrupole_coupling_size_MHz": 1.88, "highest_NQR_line_MHz": 0.527}}}, "ground_state": {"method": "r²SCAN+U", "program": "dft", "energy_above_hull_meV_per_atom": 0, "magnetic_order": "ferromagnetic"}, "notes_on_the_results": {"notes": ["By Löwdin's projections, Cu's d orbitals hold 9.20 electrons, and dxy + dx²−y² − (dxz + dyz)/2 − dz² is +0.24, with z along the axis of Vzz. These counts move charge from anions to cations, so they compare only between sites with like neighbours, and to about 0.03 electron. A positive imbalance makes Vzz more positive, but uneven p orbitals, which aren't counted, often outweigh it.", "At Ag1, Ag2, Rh, O1 and O2, a coarser mesh of k-points may change the gradient by up to a quarter, or by 0.04 × 10²¹ V/m² where it is small.", "The remaining notes are on the crystal's structure and ground state.", "The electrons with a U may settle in several states, and this is the lowest that a search found in this cell.", "The crystal comes out as a metal with its U, which suits insulators: a U favours moments, and an order of charges or orbitals that would open a gap can be missed."]}, "run_times": {"this_property": ["r²SCAN+U single point with electric field gradients, 2 runs (12 atoms, spin-polarised): 39 s (640 k-points) and 64 s (1,296 k-points) on 16 vCPUs (AMD EPYC).", "r²SCAN+U single point (12 atoms, 768 k-points, spin-polarised): 66 s on 16 vCPUs (AMD EPYC).", "Together these used 45 vCPU-minutes."]}}